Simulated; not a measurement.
{"formula": "Zr6IrBi2", "space_group": "P-62m", "property": "Mössbauer parameters", "of": {"nucleus": "193Ir"}, "method": {"name": "r²SCAN", "program": "dft", "known_error": "These runs use's own PAW data, which differ from the ground state's."}, "notes": ["Spin–orbit coupling is left out, which can move the gradients at and beside Ir and Bi. In our tests it moved some heavy elements' by next to nothing, and Bi's in Bi₂Se₃ by over half."], "values": {"sites": {"Ir": {"isomer_shift_mm_per_s": 2.61, "quadrupole_splitting_mm_per_s": 6.49, "Vzz_1e21_V_per_m2": 42.1, "asymmetry": 0, "Vzz_axis": "along c"}}}, "structure": {"cell": {"a": 7.981, "c": 3.693}, "sites": [["Zr", "3f", 0.3986, 0, 0], ["Zr", "3g", 0.7549, 0, 0.5], ["Ir", "1a", 0, 0, 0], ["Bi", "2d", "1/3", "2/3", 0.5]], "relaxed_in": "r²SCAN", "starting_structure": "a calculated one from the Open Quantum Materials Database"}, "ground_state": {"method": "r²SCAN", "program": "dft", "energy_above_hull_meV_per_atom": 0, "magnetic_order": "none"}, "notes_on_the_results": {"notes": ["The parameters are for atoms at rest. Velocities are for the γ ray of 73 keV. The splitting has the sign of eQVzz, for the ground level's tabulated quadrupole moment Q of +751 mb (Stone, IAEA, INDC(NDS)-0833, 2021).", "By Löwdin's projections in the DFT code, Ir's d orbitals hold 7.90 electrons, and dxy + dx²−y² − (dxz + dyz)/2 − dz² is +0.05, with z along the axis of Vzz. These counts move charge from anions to cations, so they compare only between sites with like neighbours, and to about 0.03 electron. A positive imbalance makes Vzz more positive, but uneven p orbitals, which aren't counted, often outweigh it.", "The isomer shift is against Ir metal, from the density at the nucleus by a straight line that is fitted to the measured shifts of 7 sites. So few sites make the known error itself unsure, and five of them are complex ions, which we calculated in salts of our own choice."]}, "run_times": {"this_property": ["r²SCAN single point with electric field gradients (9 atoms, 2,662 k-points): 3.3 min on 4 vCPUs (Intel Xeon).", "r²SCAN single point with electric field gradients on a coarser k-mesh as a check (9 atoms, 1,088 k-points): 38 s on 4 vCPUs (Intel Xeon).", "r²SCAN single point (9 atoms, 637 k-points): 44 s on 4 vCPUs (AMD EPYC).", "Together these used 19 vCPU-minutes."]}}